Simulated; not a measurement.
{"series": "abstraction by a radical, as the crystal changes (reaction: CH₃(g) + H* → CH₄(g); face: (001)-2×1; cover of the other sites: H)", "what_changes": "the crystal", "about": "These values are gathered from the members' own records, and the series may have further members that aren't given here. A pair of members is compared in the methods that have both. The methods disagree on it if two put it in opposite orders, each by more than any stated margin, and it's otherwise too close to tell if one is within that margin. Signs are counted likewise. A percentage is null where the mean size is within the margin. Agreement between methods doesn't show that they're right.", "quantities": [{"quantity": "the barrier from the lowest earlier minimum on the surface to the saddle, in eV", "methods_and_checks": [{"for": ["3C-SiC, at a surface Si atom"], "about": "Plane-wave PAW DFT on slabs in the DFT code, with no zero-point terms. A learned potential proposed the structures, r²SCAN+rVV10 converged them, and any other method is a single point on those. This sort of step missed our check against measurements. Against 3 measured activation energies for an H atom to take hydrogen from silicon or diamond, with zero-point terms added and the lowest of our mechanisms for each, r²SCAN+rVV10 was off by 0.15 eV on average (131% of their mean size), and too low in each. Most of that error is diamond's, as silicon has almost no barrier. RPBE has no dispersion term, so can put a state that dispersion binds, as it does a large adsorbed molecule, far too high. The methods' agreement is therefore also counted without it."}, {"for": ["Ge, at a surface Ge atom", "diamond, at a surface C atom"], "about": "Plane-wave PAW DFT on slabs in the DFT code, with no zero-point terms. A learned potential proposed the structures, r²SCAN+rVV10 converged them, and any other method is a single point on those. This sort of step missed our check against measurements. Against 3 measured activation energies for an H atom to take hydrogen from silicon or diamond, with zero-point terms added and the lowest of our mechanisms for each, r²SCAN+rVV10 was off by 0.15 eV on average (131% of their mean size), and too low in each. Most of that error is diamond's, as silicon has almost no barrier. RPBE has no dispersion term, so can put a state that dispersion binds, as it does a large adsorbed molecule, far too high. The methods' agreement is therefore also counted without it. A value “on a cluster” is a hybrid's on the slab, corrected to the named method on a cluster that is cut from it, and so isn't independent of that hybrid's."}], "members": [{"member": "3C-SiC, at a surface Si atom", "r²SCAN+rVV10": 0.18, "HSE06-D3(BJ)": 0.17, "rev-vdW-DF2": 0.09, "RPBE": 0.12, "ωB97M-V": 0.33}, {"member": "Ge, at a surface Ge atom", "r²SCAN+rVV10": 0.05, "CCSD(T) on a cluster": 0.13, "HSE06-D3(BJ)": 0.06, "rev-vdW-DF2": -0.02, "RPBE": -0.1, "ωB97M-V on a cluster": 0.12}, {"member": "diamond, at a surface C atom", "r²SCAN+rVV10": 0.43, "CCSD(T) on a cluster": 0.62, "HSE06-D3(BJ)": 0.45, "rev-vdW-DF2": 0.31, "RPBE": 0.49, "ωB97M-V": 0.6}], "agreement": {"margin": 0.03, "all methods but RPBE and CCSD(T) on a cluster and ωB97M-V on a cluster": {"on_each_member's_sign": {"agree": 2, "disagree": 0, "too_close_to_tell": 1}, "on_each_pair's_order": {"agree": 3, "disagree": 0}}, "all methods": {"on_each_member's_sign": {"agree": 2, "disagree": 1}, "on_each_pair's_order": {"agree": 3, "disagree": 0}}, "HSE06-D3(BJ) against r²SCAN+rVV10": {"on_each_member's_sign": {"agree": 3, "disagree": 0}, "on_each_pair's_order": {"agree": 3, "disagree": 0}, "mean_difference": 0.00667, "mean_absolute_difference_as_percent_of_the_mean_size": 6.1, "mean_absolute_difference_in_changes_between_members_as_percent_of_their_mean_size": 7.9}, "rev-vdW-DF2 against r²SCAN+rVV10": {"on_each_member's_sign": {"agree": 2, "disagree": 0, "too_close_to_tell": 1}, "on_each_pair's_order": {"agree": 3, "disagree": 0}, "mean_difference": -0.0933, "mean_absolute_difference_as_percent_of_the_mean_size": 42.4, "mean_absolute_difference_in_changes_between_members_as_percent_of_their_mean_size": 13.2}, "ωB97M-V against r²SCAN+rVV10": {"on_each_member's_sign": {"agree": 2, "disagree": 0}, "on_each_pair's_order": {"agree": 1, "disagree": 0}, "mean_difference": 0.16, "mean_absolute_difference_as_percent_of_the_mean_size": 52.5, "mean_absolute_difference_in_changes_between_members_as_percent_of_their_mean_size": 8.0}, "RPBE against r²SCAN+rVV10": {"on_each_member's_sign": {"agree": 2, "disagree": 1}, "on_each_pair's_order": {"agree": 3, "disagree": 0}, "mean_difference": -0.05, "mean_absolute_difference_as_percent_of_the_mean_size": 40.9, "mean_absolute_difference_in_changes_between_members_as_percent_of_their_mean_size": 55.3}, "CCSD(T) on a cluster against r²SCAN+rVV10": {"on_each_member's_sign": {"agree": 2, "disagree": 0}, "on_each_pair's_order": {"agree": 1, "disagree": 0}, "mean_difference": 0.135, "mean_absolute_difference_as_percent_of_the_mean_size": 56.2, "mean_absolute_difference_in_changes_between_members_as_percent_of_their_mean_size": 28.9}}}, {"quantity": "the largest rise on the whole way from the reactants to the products, any desorption included, in eV", "methods_and_checks": [{"for": ["3C-SiC, at a surface Si atom"], "about": "Plane-wave PAW DFT on slabs in the DFT code, with no zero-point terms. A learned potential proposed the structures, r²SCAN+rVV10 converged them, and any other method is a single point on those. This sort of step missed our check against measurements. Against 3 measured activation energies for an H atom to take hydrogen from silicon or diamond, with zero-point terms added and the lowest of our mechanisms for each, r²SCAN+rVV10 was off by 0.15 eV on average (131% of their mean size), and too low in each. Most of that error is diamond's, as silicon has almost no barrier. RPBE has no dispersion term, so can put a state that dispersion binds, as it does a large adsorbed molecule, far too high. The methods' agreement is therefore also counted without it."}, {"for": ["Ge, at a surface Ge atom", "diamond, at a surface C atom"], "about": "Plane-wave PAW DFT on slabs in the DFT code, with no zero-point terms. A learned potential proposed the structures, r²SCAN+rVV10 converged them, and any other method is a single point on those. This sort of step missed our check against measurements. Against 3 measured activation energies for an H atom to take hydrogen from silicon or diamond, with zero-point terms added and the lowest of our mechanisms for each, r²SCAN+rVV10 was off by 0.15 eV on average (131% of their mean size), and too low in each. Most of that error is diamond's, as silicon has almost no barrier. RPBE has no dispersion term, so can put a state that dispersion binds, as it does a large adsorbed molecule, far too high. The methods' agreement is therefore also counted without it. A value “on a cluster” is a hybrid's on the slab, corrected to the named method on a cluster that is cut from it, and so isn't independent of that hybrid's."}], "members": [{"member": "3C-SiC, at a surface Si atom", "r²SCAN+rVV10": 0.18, "HSE06-D3(BJ)": 0.17, "rev-vdW-DF2": 0.1, "RPBE": 0.2, "ωB97M-V": 0.33}, {"member": "Ge, at a surface Ge atom", "r²SCAN+rVV10": 0.12, "CCSD(T) on a cluster": 0.15, "HSE06-D3(BJ)": 0.17, "rev-vdW-DF2": 0.12, "RPBE": 0.15, "ωB97M-V on a cluster": 0.15}, {"member": "diamond, at a surface C atom", "r²SCAN+rVV10": 0.43, "CCSD(T) on a cluster": 0.62, "HSE06-D3(BJ)": 0.45, "rev-vdW-DF2": 0.31, "RPBE": 0.54, "ωB97M-V": 0.6}], "agreement": {"margin": 0.03, "all methods but RPBE and CCSD(T) on a cluster and ωB97M-V on a cluster": {"on_each_member's_sign": {"agree": 3, "disagree": 0}, "on_each_pair's_order": {"agree": 2, "disagree": 0, "too_close_to_tell": 1}}, "all methods": {"on_each_member's_sign": {"agree": 3, "disagree": 0}, "on_each_pair's_order": {"agree": 2, "disagree": 0, "too_close_to_tell": 1}}, "HSE06-D3(BJ) against r²SCAN+rVV10": {"on_each_member's_sign": {"agree": 3, "disagree": 0}, "on_each_pair's_order": {"agree": 2, "disagree": 0, "too_close_to_tell": 1}, "mean_difference": 0.02, "mean_absolute_difference_as_percent_of_the_mean_size": 11.0, "mean_absolute_difference_in_changes_between_members_as_percent_of_their_mean_size": 19.4}, "rev-vdW-DF2 against r²SCAN+rVV10": {"on_each_member's_sign": {"agree": 3, "disagree": 0}, "on_each_pair's_order": {"agree": 2, "disagree": 0, "too_close_to_tell": 1}, "mean_difference": -0.0667, "mean_absolute_difference_as_percent_of_the_mean_size": 27.4, "mean_absolute_difference_in_changes_between_members_as_percent_of_their_mean_size": 38.7}, "ωB97M-V against r²SCAN+rVV10": {"on_each_member's_sign": {"agree": 2, "disagree": 0}, "on_each_pair's_order": {"agree": 1, "disagree": 0}, "mean_difference": 0.16, "mean_absolute_difference_as_percent_of_the_mean_size": 52.5, "mean_absolute_difference_in_changes_between_members_as_percent_of_their_mean_size": 8.0}, "RPBE against r²SCAN+rVV10": {"on_each_member's_sign": {"agree": 3, "disagree": 0}, "on_each_pair's_order": {"agree": 3, "disagree": 0}, "mean_difference": 0.0533, "mean_absolute_difference_as_percent_of_the_mean_size": 21.9, "mean_absolute_difference_in_changes_between_members_as_percent_of_their_mean_size": 29.0}, "CCSD(T) on a cluster against r²SCAN+rVV10": {"on_each_member's_sign": {"agree": 2, "disagree": 0}, "on_each_pair's_order": {"agree": 1, "disagree": 0}, "mean_difference": 0.11, "mean_absolute_difference_as_percent_of_the_mean_size": 40.0, "mean_absolute_difference_in_changes_between_members_as_percent_of_their_mean_size": 51.6}}}, {"quantity": "the saddle's energy from the gas, in eV", "methods_and_checks": [{"for": ["3C-SiC, at a surface Si atom"], "about": "Plane-wave PAW DFT on slabs in the DFT code, with no zero-point terms. A learned potential proposed the structures, r²SCAN+rVV10 converged them, and any other method is a single point on those. This sort of step missed our check against measurements. Against 3 measured activation energies for an H atom to take hydrogen from silicon or diamond, with zero-point terms added and the lowest of our mechanisms for each, r²SCAN+rVV10 was off by 0.15 eV on average (131% of their mean size), and too low in each. Most of that error is diamond's, as silicon has almost no barrier. RPBE has no dispersion term, so can put a state that dispersion binds, as it does a large adsorbed molecule, far too high. The methods' agreement is therefore also counted without it."}, {"for": ["Ge, at a surface Ge atom", "diamond, at a surface C atom"], "about": "Plane-wave PAW DFT on slabs in the DFT code, with no zero-point terms. A learned potential proposed the structures, r²SCAN+rVV10 converged them, and any other method is a single point on those. This sort of step missed our check against measurements. Against 3 measured activation energies for an H atom to take hydrogen from silicon or diamond, with zero-point terms added and the lowest of our mechanisms for each, r²SCAN+rVV10 was off by 0.15 eV on average (131% of their mean size), and too low in each. Most of that error is diamond's, as silicon has almost no barrier. RPBE has no dispersion term, so can put a state that dispersion binds, as it does a large adsorbed molecule, far too high. The methods' agreement is therefore also counted without it. A value “on a cluster” is a hybrid's on the slab, corrected to the named method on a cluster that is cut from it, and so isn't independent of that hybrid's."}], "members": [{"member": "3C-SiC, at a surface Si atom", "r²SCAN+rVV10": 0.04, "HSE06-D3(BJ)": 0.0, "rev-vdW-DF2": -0.06, "RPBE": 0.2, "ωB97M-V": 0.15}, {"member": "Ge, at a surface Ge atom", "r²SCAN+rVV10": -0.08, "CCSD(T) on a cluster": -0.03, "HSE06-D3(BJ)": -0.12, "rev-vdW-DF2": -0.15, "RPBE": 0.05, "ωB97M-V on a cluster": -0.05}, {"member": "diamond, at a surface C atom", "r²SCAN+rVV10": 0.31, "CCSD(T) on a cluster": 0.49, "HSE06-D3(BJ)": 0.33, "rev-vdW-DF2": 0.19, "RPBE": 0.54, "ωB97M-V": 0.47}], "agreement": {"margin": 0.03, "all methods but RPBE and CCSD(T) on a cluster and ωB97M-V on a cluster": {"on_each_member's_sign": {"agree": 2, "disagree": 1}, "on_each_pair's_order": {"agree": 3, "disagree": 0}}, "all methods": {"on_each_member's_sign": {"agree": 1, "disagree": 2}, "on_each_pair's_order": {"agree": 3, "disagree": 0}}, "HSE06-D3(BJ) against r²SCAN+rVV10": {"on_each_member's_sign": {"agree": 2, "disagree": 0, "too_close_to_tell": 1}, "on_each_pair's_order": {"agree": 3, "disagree": 0}, "mean_difference": -0.02, "mean_absolute_difference_as_percent_of_the_mean_size": 23.3, "mean_absolute_difference_in_changes_between_members_as_percent_of_their_mean_size": 15.4}, "rev-vdW-DF2 against r²SCAN+rVV10": {"on_each_member's_sign": {"agree": 2, "disagree": 1}, "on_each_pair's_order": {"agree": 3, "disagree": 0}, "mean_difference": -0.0967, "mean_absolute_difference_as_percent_of_the_mean_size": 67.4, "mean_absolute_difference_in_changes_between_members_as_percent_of_their_mean_size": 12.8}, "ωB97M-V against r²SCAN+rVV10": {"on_each_member's_sign": {"agree": 2, "disagree": 0}, "on_each_pair's_order": {"agree": 1, "disagree": 0}, "mean_difference": 0.135, "mean_absolute_difference_as_percent_of_the_mean_size": 77.1, "mean_absolute_difference_in_changes_between_members_as_percent_of_their_mean_size": 18.5}, "RPBE against r²SCAN+rVV10": {"on_each_member's_sign": {"agree": 2, "disagree": 1}, "on_each_pair's_order": {"agree": 3, "disagree": 0}, "mean_difference": 0.173, "mean_absolute_difference_as_percent_of_the_mean_size": 120.9, "mean_absolute_difference_in_changes_between_members_as_percent_of_their_mean_size": 25.6}, "CCSD(T) on a cluster against r²SCAN+rVV10": {"on_each_member's_sign": {"agree": 1, "disagree": 0, "too_close_to_tell": 1}, "on_each_pair's_order": {"agree": 1, "disagree": 0}, "mean_difference": 0.115, "mean_absolute_difference_as_percent_of_the_mean_size": 59.0, "mean_absolute_difference_in_changes_between_members_as_percent_of_their_mean_size": 33.3}}}, {"quantity": "the adsorption energy, in eV", "methods_and_checks": [{"for": ["3C-SiC, at a surface Si atom"], "about": "Plane-wave PAW DFT on slabs in the DFT code, with no zero-point terms. A learned potential proposed the structures, r²SCAN+rVV10 converged them, and any other method is a single point on those. This sort of step missed our check against measurements. Against 3 measured activation energies for an H atom to take hydrogen from silicon or diamond, with zero-point terms added and the lowest of our mechanisms for each, r²SCAN+rVV10 was off by 0.15 eV on average (131% of their mean size), and too low in each. Most of that error is diamond's, as silicon has almost no barrier. RPBE has no dispersion term, so can put a state that dispersion binds, as it does a large adsorbed molecule, far too high. The methods' agreement is therefore also counted without it."}, {"for": ["Ge, at a surface Ge atom", "diamond, at a surface C atom"], "about": "Plane-wave PAW DFT on slabs in the DFT code, with no zero-point terms. A learned potential proposed the structures, r²SCAN+rVV10 converged them, and any other method is a single point on those. This sort of step missed our check against measurements. Against 3 measured activation energies for an H atom to take hydrogen from silicon or diamond, with zero-point terms added and the lowest of our mechanisms for each, r²SCAN+rVV10 was off by 0.15 eV on average (131% of their mean size), and too low in each. Most of that error is diamond's, as silicon has almost no barrier. RPBE has no dispersion term, so can put a state that dispersion binds, as it does a large adsorbed molecule, far too high. The methods' agreement is therefore also counted without it. A value “on a cluster” is a hybrid's on the slab, corrected to the named method on a cluster that is cut from it, and so isn't independent of that hybrid's."}], "members": [{"member": "3C-SiC, at a surface Si atom", "r²SCAN+rVV10": -0.14, "HSE06-D3(BJ)": -0.18, "rev-vdW-DF2": -0.15, "RPBE": 0.08, "ωB97M-V": -0.18}, {"member": "Ge, at a surface Ge atom", "r²SCAN+rVV10": -0.14, "CCSD(T) on a cluster": -0.16, "HSE06-D3(BJ)": -0.18, "rev-vdW-DF2": -0.13, "RPBE": 0.15, "ωB97M-V on a cluster": -0.17}, {"member": "diamond, at a surface C atom", "r²SCAN+rVV10": -0.12, "CCSD(T) on a cluster": -0.13, "HSE06-D3(BJ)": -0.13, "rev-vdW-DF2": -0.12, "RPBE": 0.05, "ωB97M-V": -0.13}], "agreement": {"margin": 0.03, "all methods but RPBE and CCSD(T) on a cluster and ωB97M-V on a cluster": {"on_each_member's_sign": {"agree": 3, "disagree": 0}, "on_each_pair's_order": {"agree": 0, "disagree": 0, "too_close_to_tell": 3}}, "all methods": {"on_each_member's_sign": {"agree": 0, "disagree": 3}, "on_each_pair's_order": {"agree": 0, "disagree": 1, "too_close_to_tell": 2}}, "HSE06-D3(BJ) against r²SCAN+rVV10": {"on_each_member's_sign": {"agree": 3, "disagree": 0}, "on_each_pair's_order": {"agree": 0, "disagree": 0, "too_close_to_tell": 3}, "mean_difference": -0.03, "mean_absolute_difference_as_percent_of_the_mean_size": 22.5, "mean_absolute_difference_in_changes_between_members_as_percent_of_their_mean_size": null}, "rev-vdW-DF2 against r²SCAN+rVV10": {"on_each_member's_sign": {"agree": 3, "disagree": 0}, "on_each_pair's_order": {"agree": 0, "disagree": 0, "too_close_to_tell": 3}, "mean_difference": 0.0, "mean_absolute_difference_as_percent_of_the_mean_size": 5.0, "mean_absolute_difference_in_changes_between_members_as_percent_of_their_mean_size": null}, "ωB97M-V against r²SCAN+rVV10": {"on_each_member's_sign": {"agree": 2, "disagree": 0}, "on_each_pair's_order": {"agree": 0, "disagree": 0, "too_close_to_tell": 1}, "mean_difference": -0.025, "mean_absolute_difference_as_percent_of_the_mean_size": 19.2, "mean_absolute_difference_in_changes_between_members_as_percent_of_their_mean_size": null}, "RPBE against r²SCAN+rVV10": {"on_each_member's_sign": {"agree": 0, "disagree": 3}, "on_each_pair's_order": {"agree": 0, "disagree": 0, "too_close_to_tell": 3}, "mean_difference": 0.227, "mean_absolute_difference_as_percent_of_the_mean_size": 170.0, "mean_absolute_difference_in_changes_between_members_as_percent_of_their_mean_size": null}, "CCSD(T) on a cluster against r²SCAN+rVV10": {"on_each_member's_sign": {"agree": 2, "disagree": 0}, "on_each_pair's_order": {"agree": 0, "disagree": 0, "too_close_to_tell": 1}, "mean_difference": -0.015, "mean_absolute_difference_as_percent_of_the_mean_size": 11.5, "mean_absolute_difference_in_changes_between_members_as_percent_of_their_mean_size": null}}}, {"quantity": "the reaction energy, in eV", "methods_and_checks": [{"for": ["3C-SiC, at a surface Si atom"], "about": "Plane-wave PAW DFT on slabs in the DFT code, with no zero-point terms. A learned potential proposed the structures, r²SCAN+rVV10 converged them, and any other method is a single point on those. This sort of step missed our check against measurements. Against 3 measured activation energies for an H atom to take hydrogen from silicon or diamond, with zero-point terms added and the lowest of our mechanisms for each, r²SCAN+rVV10 was off by 0.15 eV on average (131% of their mean size), and too low in each. Most of that error is diamond's, as silicon has almost no barrier. RPBE has no dispersion term, so can put a state that dispersion binds, as it does a large adsorbed molecule, far too high. The methods' agreement is therefore also counted without it."}, {"for": ["Ge, at a surface Ge atom", "diamond, at a surface C atom"], "about": "Plane-wave PAW DFT on slabs in the DFT code, with no zero-point terms. A learned potential proposed the structures, r²SCAN+rVV10 converged them, and any other method is a single point on those. This sort of step missed our check against measurements. Against 3 measured activation energies for an H atom to take hydrogen from silicon or diamond, with zero-point terms added and the lowest of our mechanisms for each, r²SCAN+rVV10 was off by 0.15 eV on average (131% of their mean size), and too low in each. Most of that error is diamond's, as silicon has almost no barrier. RPBE has no dispersion term, so can put a state that dispersion binds, as it does a large adsorbed molecule, far too high. The methods' agreement is therefore also counted without it. A value “on a cluster” is a hybrid's on the slab, corrected to the named method on a cluster that is cut from it, and so isn't independent of that hybrid's."}], "members": [{"member": "3C-SiC, at a surface Si atom", "r²SCAN+rVV10": -0.95, "HSE06-D3(BJ)": -0.97, "rev-vdW-DF2": -1.09, "RPBE": -1.12, "ωB97M-V": -0.91}, {"member": "Ge, at a surface Ge atom", "r²SCAN+rVV10": -1.5, "CCSD(T) on a cluster": -1.54, "HSE06-D3(BJ)": -1.61, "rev-vdW-DF2": -1.73, "RPBE": -1.7, "ωB97M-V on a cluster": -1.62}, {"member": "diamond, at a surface C atom", "r²SCAN+rVV10": -0.11, "CCSD(T) on a cluster": -0.01, "HSE06-D3(BJ)": -0.11, "rev-vdW-DF2": -0.14, "RPBE": -0.22, "ωB97M-V": -0.04}], "agreement": {"margin": 0.03, "all methods but RPBE and CCSD(T) on a cluster and ωB97M-V on a cluster": {"on_each_member's_sign": {"agree": 3, "disagree": 0}, "on_each_pair's_order": {"agree": 3, "disagree": 0}}, "all methods": {"on_each_member's_sign": {"agree": 2, "disagree": 0, "too_close_to_tell": 1}, "on_each_pair's_order": {"agree": 3, "disagree": 0}}, "HSE06-D3(BJ) against r²SCAN+rVV10": {"on_each_member's_sign": {"agree": 3, "disagree": 0}, "on_each_pair's_order": {"agree": 3, "disagree": 0}, "mean_difference": -0.0433, "mean_absolute_difference_as_percent_of_the_mean_size": 5.1, "mean_absolute_difference_in_changes_between_members_as_percent_of_their_mean_size": 7.9}, "rev-vdW-DF2 against r²SCAN+rVV10": {"on_each_member's_sign": {"agree": 3, "disagree": 0}, "on_each_pair's_order": {"agree": 3, "disagree": 0}, "mean_difference": -0.133, "mean_absolute_difference_as_percent_of_the_mean_size": 15.6, "mean_absolute_difference_in_changes_between_members_as_percent_of_their_mean_size": 14.4}, "ωB97M-V against r²SCAN+rVV10": {"on_each_member's_sign": {"agree": 2, "disagree": 0}, "on_each_pair's_order": {"agree": 1, "disagree": 0}, "mean_difference": 0.055, "mean_absolute_difference_as_percent_of_the_mean_size": 10.4, "mean_absolute_difference_in_changes_between_members_as_percent_of_their_mean_size": 3.6}, "RPBE against r²SCAN+rVV10": {"on_each_member's_sign": {"agree": 3, "disagree": 0}, "on_each_pair's_order": {"agree": 3, "disagree": 0}, "mean_difference": -0.16, "mean_absolute_difference_as_percent_of_the_mean_size": 18.8, "mean_absolute_difference_in_changes_between_members_as_percent_of_their_mean_size": 6.5}, "CCSD(T) on a cluster against r²SCAN+rVV10": {"on_each_member's_sign": {"agree": 1, "disagree": 0, "too_close_to_tell": 1}, "on_each_pair's_order": {"agree": 1, "disagree": 0}, "mean_difference": 0.03, "mean_absolute_difference_as_percent_of_the_mean_size": 8.7, "mean_absolute_difference_in_changes_between_members_as_percent_of_their_mean_size": 10.1}}}]}